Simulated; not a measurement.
{"formula": "BaV2O6·H2O", "space_group": "P2_12_12_1", "property": "the elastic constants, and the bulk, shear and Young's moduli", "method": {"name": "small strains, starting from the crystal as relaxed in r²SCAN+D3", "program": "our DFT code", "run_in": "r²SCAN+D3", "as_run": ["Our DFT code strained the relaxed crystal, in r²SCAN+D3."], "by_quantity": ["bulk modulus: r²SCAN+D3, Hill's mean"], "in_general": "The cell is strained slightly along each independent direction, its atoms are relaxed, and the elastic constants are read from the stresses, in the ground state's own method and magnetic order. The moduli are Hill's means for a dense polycrystal at 0 K. They say how a perfect crystal gives at first, and nothing of when it yields or breaks. Our DFT code, VASP or ABINIT gives the forces and stresses, and our own scripts fit the constants to them. Outside our DFT code they also relax the atoms, and they correct VASP's stress for its cutoff."}, "notes": ["Our DFT code strained the relaxed crystal, in r²SCAN+D3."], "structure": {"cell": {"a": 7.355, "b": 8.982, "c": 9.605}, "sites": [["Ba", "4a", 0.2397, 0.1014, 0.4767], ["V", "4a", 0.0357, 0.769, 0.6764], ["V", "4a", 0.2278, 0.4941, 0.4951], ["O", "4a", 0.0076, 0.239, 0.6581], ["O", "4a", 0.0561, 0.592, 0.5917], ["O", "4a", 0.1129, 0.3792, 0.3935], ["O", "4a", 0.1146, 0.8566, 0.3274], ["O", "4a", 0.1378, 0.606, 0.0935], ["O", "4a", 0.1462, 0.3764, 0.8947], ["O", "4a", 0.2234, 0.8673, 0.6713], ["H", "4a", 0.0156, 0.8705, 0.2607], ["H", "4a", 0.1515, 0.754, 0.3169]], "relaxed_in": "r²SCAN+D3", "starting_structure": "one from the Crystallography Open Database (Avtamonova et al., Izvestiya Akademii Nauk SSSR, Neorganicheskie Materialy, 1988), to which we added H by geometry"}, "values": {"bulk_modulus_in_GPa": 35, "shear_modulus_in_GPa": 18, "Young's_modulus_in_GPa": 47}, "notes_on_the_results": {"notes": ["Elastic constants in GPa (atoms relaxed under strains of about 1%, x along a and y in the plane of a and b): C₁₁ = 61.7, C₁₂ = 31.4, C₁₃ = 24.9, C₂₂ = 83.9, C₂₃ = 28.3, C₃₃ = 33.1, C₄₄ = 18.8, C₅₅ = 22.6, C₆₆ = 27.9.", "A polycrystal, by Hill's mean: bulk modulus 35.1 GPa, shear modulus 18.4 GPa, Young's modulus 47.1 GPa, Poisson's ratio 0.28."]}, "run_times": {"this_calculation": ["Our DFT code, r²SCAN+D3 relaxation in a fixed cell for the elastic constants, 7 runs (48 atoms, 36 k-points): from 54 s (4 steps) to 2.1 min (7 steps) on 16 vCPUs, summing to 11 min."]}}